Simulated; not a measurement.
{"formula": "Sc2Zn2Ga", "space_group": "Cmmm", "property": "optical response and colour of a metal", "method": {"name": "r²SCAN", "program": "dft", "known_error": "In our tests on 21 metals, its reflectance near 633 nm missed the measured one by 4 percentage points in the median, but by 19 to 28 in copper, TiN and AuAl₂, and in an earlier test by 38 in VN."}, "notes": ["The spectrum is that of independent particles, without local fields or spin–orbit coupling. The free electrons' damping isn't calculated, but taken as 0.1 eV. The transitions between bands are smeared by 0.1 eV, and their lifetimes, which would smooth peaks and dips, are left out.", "A reflectance is a flat surface's at normal incidence, and the colour is that of its mirror reflection in daylight. They and ε are means over polarisations. The film is free-standing and has that mean ε, and the sunlight is AM1.5G. The sphere is far smaller than the wavelength, and a value for a range is a mean over photon energy.", "The lowest plasmon is taken as the first energy at which ε₁ rises through zero with an ε₂ under 2, or under 5 if that zero is sharp. The strongest peak of energy loss can lie far higher. Over 8 eV ε₁ often grazes zero, so the plasmon can be many eV wide, and another zero could have counted. Its energy hasn't been tested against measurement."], "structure": {"cell": {"a": 4.215, "b": 13.226, "c": 3.171}, "sites": [["Sc", "4i", 0, 0.115, 0], ["Zn", "4j", 0, 0.2987, 0.5], ["Ga", "2c", 0.5, 0, 0.5]], "relaxed_in": "r²SCAN", "starting_structure": "a guess, made by putting other elements into a known structure and scaling its cell"}, "values": {"unscreened_plasma_energy_of_free_electrons_eV": 4.62, "least_unscreened_plasma_energy_over_polarisations_eV": 3.95, "polarisation_of_plasmon_and_onset": "along c", "lowest_plasmon_eV": 13.96, "interband_onset_eV": null, "reflectance_percent": {"450 nm": 46, "550 nm": 44, "633 nm": 51, "650 nm": 52}, "permittivity_at_633_nm": {"ε1": -2.2, "ε2": 14}, "interband_ε2": {"0.5 eV": 67, "0.75 eV": 37, "1 eV": 19, "1.25 eV": 17, "1.5 eV": 15, "2 eV": 13, "3 eV": 11, "5 eV": 9.3}, "plasmonic_quality_−ε1/ε2_at_633_nm": 0.17, "colour_CIELAB": {"L*": 73, "a*": 5, "b*": 0, "C*": 5}, "sunlight_absorbed_by_an_opaque_piece_percent": 43, "daylight_through_a_10_nm_film_percent": 35, "width_of_hyperbolic_range_eV": 0.0, "absorption_of_a_small_sphere_in_water_um2_per_um3": {"400 to 700 nm": 18, "700 to 1350 nm": 7.5}, "mean_interband_ε2_from_800_to_2500_nm": 28}, "ground_state": {"method": "r²SCAN", "program": "dft", "energy_above_hull_meV_per_atom": 65, "magnetic_order": "none"}, "notes_on_the_results": {"notes": ["The free electrons' plasma energy is 4.62 eV (3.9 along a, 4.5 along b and 5.3 along c). The plasmon is given for light polarised along c, where the crystal conducts best. That polarisation's ε₁ first rises through zero at 2.04 eV, but with an ε₂ of 11 that is too damped to count as a plasmon. The lowest zero that is sharp, or has little loss, is the plasmon at 13.96 eV.", "Up to 8 eV, the mean ε₂ of the transitions between bands has a local peak of 14 at 3.5 eV. For light polarised along c, the ε₂ of the transitions between bands is already over 1 at 0.3 eV, the lowest energy that is looked at, so no onset is given. A clear window, in which it stays under 1 just above the plasmon, is looked for only where the plasmon lies under 5 eV.", "At 633 nm, depending on the polarisation, it reflects 51% along a, 54% along b and 47% along c, a contrast of 6 points by the unrounded values.", "The absorption of a small sphere of it in water has no strong, clear peak between 0.5 and 5 eV, but rises to 55 μm² per μm³ by 5 eV. The sphere's plasmon needs ε₁ near −3.5 and a small ε₂.", "From 3.86 eV to 4.43 eV, ε₁ is negative for one polarisation and positive for another, and that is the widest of several such stretches. But to count as hyperbolic it has to be larger in size than ε₂ in both, and no such range is 0.05 eV wide. Within that stretch it comes nearest at 4.04 eV, where ε is 0.95 + 10i along a, −2.6 + 12i along b and −1.4 + 12i along c."]}, "run_times": {"this_property": ["r²SCAN single point with independent-particle optics (5 atoms, 640 k-points, 160-point k-mesh for the optics, 68 bands, k·p interpolation between the k-points): 37 s on 4 vCPUs (AMD EPYC)."]}}